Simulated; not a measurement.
{"formula": "Na2Ti3O7", "space_group": "P2_1/m", "property": "the optical frequencies, with the atoms that move in each", "method": {"name": "lattice dynamics at Γ, starting from the crystal as relaxed in MS2", "program": "VASP 6.6.1", "run_in": "MS2", "as_run": ["VASP calculated the vibrations at Γ from displacements in MS2, for the relaxed crystal."], "in_general": "The harmonic frequencies at the zone centre of the primitive cell are calculated in the ground state's own method and magnetic order, for a metal or an insulator. They leave out the longitudinal shift, anharmonicity and the rest of the zone, so they can't show that a crystal is stable. Against 15 or more crystals' measurements, r²SCAN's and HSE06's highest frequency was typically 2 or 3% off, more if soft. Our DFT code gives the force constants, or VASP the forces on displaced atoms, from which our own scripts take them. The scripts impose the crystal's symmetry and the acoustic sum rule, and find the modes."}, "notes": ["VASP calculated the vibrations at Γ from displacements in MS2, for the relaxed crystal."], "values": {"lowest_optical_vibration_at_Γ_in_cm⁻¹": 69, "highest_vibration_at_Γ_without_the_longitudinal_shift_in_cm⁻¹": 905}, "structure": {"cell": {"a": 8.54, "b": 3.788, "c": 9.126, "beta": 101.61}, "sites": [["Na", "2e", -0.0027, 0.25, 0.1594], ["Na", "2e", 0.1798, 0.25, 0.5809], ["Ti", "2e", 0.5317, 0.25, 0.2801], ["Ti", "2e", 0.6466, 0.25, 0.9844], ["Ti", "2e", 0.7498, 0.25, 0.6773], ["O", "2e", 0.3034, 0.25, 0.3168], ["O", "2e", 0.4152, 0.25, 0.0438], ["O", "2e", 0.5155, 0.25, 0.7539], ["O", "2e", 0.6499, 0.25, 0.463], ["O", "2e", 0.7188, 0.25, 0.1872], ["O", "2e", 0.8259, 0.25, 0.9085], ["O", "2e", 0.9451, 0.25, 0.6528]], "relaxed_in": "MS2", "starting_structure": "a measured one from the Crystallography Open Database"}, "notes_on_the_results": {"notes": ["Optical vibrations at Γ in cm⁻¹, each with the element that has the largest share of its kinetic energy: 69 (87% Na), 70 (91% Na), 100 (36% Na), 112 (58% Ti), 114 (91% Na), 115 (57% Na), 117 (76% Na), 119 (83% Na), 136 (72% Na), 146 (40% O), 149 (66% Na), 151 (56% O), 153 (57% O), 168 (39% Ti), 172 (73% Ti), 188 (56% Na), 193 (60% Ti), 193 (67% Ti), 198 (61% Na), 214 (58% Na), 214 (79% O), 218 (82% O), 227 (47% Na), 230 (36% O), 234 (57% O), 249 (61% O), 251 (70% O), 255 (37% O), 256 (66% O), 272 (66% O), 279 (82% O), 281 (49% Ti), 282 (49% Ti), 284 (74% O), 285 (58% O), 295 (68% O), 295 (69% O), 308 (55% O), 315 (76% O), 316 (57% O), 331 (72% O), 344 (59% O), 347 (77% O), 381 (82% O), 383 (76% O), 394 (96% O), 407 (75% O), 439 (87% O), 442 (90% O), 461 (94% O), 476 (89% O), 478 (86% O), 479 (91% O), 493 (85% O), 519 (93% O), 549 (81% O), 558 (70% O), 577 (72% O), 578 (96% O), 621 (98% O), 646 (98% O), 664 (67% O), 680 (69% O), 713 (90% O), 738 (89% O), 813 (79% O), 838 (80% O), 880 (77% O), 905 (82% O). In a polar crystal these are the transverse frequencies.", "Each element's frequency in cm⁻¹, if one of its atoms moved in every primitive cell, all in step, with the other atoms held, as a root mean square over sites and directions: Na 166, Ti 353 and O 465. That leaves out the forces between an atom and its own copies, the nearest 3.8 Å away, so an atom that moved alone could be far faster. The root mean square of all the frequencies at Γ, with the three acoustic ones as zero, is 402 cm⁻¹."]}, "run_times": {"this_calculation": ["VASP, MS2 forces in one displaced cell for Γ phonons, 48 runs (24 atoms, 36 k-points): 2.3 to 12 min each on 16 vCPUs, summing to 3.3 h."]}}